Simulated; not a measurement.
{"material": "ZrO2 with Ge on 12.5% of the cation sites, stress-free", "wanted": "its permittivity, stiffness and piezoelectric constants", "series": ["Fluorite oxides with 4 Ge on cation sites, in a cell of 32 formula units, stress-free: the host changes", "ZrO2 with 4 X on cation sites, in a cell of 32 formula units, stress-free: the element X changes", "ZrO2 with n Ge on cation sites, in a cell of 32 formula units, stress-free: the number n changes", "ZrO2 with 4 Ge on cation sites, in a cell of 32 formula units, stress-free: the dopants' arrangement changes"], "method": "Plane-wave PAW DFT in our DFT code, at 0 K, in a neutral periodic cell of 32 formula units, Zr28Ge4O64, with a smooth cutoff centred at 570 eV (510 in HSE06). Structures were searched with the learned potential PET-MAD, and relaxed on the forces of r²SCAN+rVV10. The cations are in one fixed quasi-random arrangement. The search for the tetragonal phase leans against forms in which Hf and Zr lose their eighth bond, so such a form can lie lower. The cell's edges are relaxed and its angles held, but for the monoclinic one. Values in r²SCAN, PBEsol, LDA and HSE06 are each relaxed again in that functional, on its own lattice. Gaps are between the last filled and the first empty level on four k-points that include Γ, after a search for lower electronic states. Optical permittivities and Born charges are by perturbation theory, on k-points that our DFT code refines. The ions' harmonic response, the stiffness and the Berry phases are by finite differences on the k-point (¼, ¼, ¼), and in HSE06 on those four points.", "definitions": "Permittivities are relative and at fixed strain, stiffnesses are at fixed field, and piezoelectric constants are the proper ones. All are those of one domain, with no part from moving walls, hopping defects or a change of phase. Axes 1, 2 and 3 are x, y and z, which lie along or near each cell's a, b and c. In the polar phase a is the long axis, and c points along the polarisation as counted from the fluorite structure. The tetragonal phase has a cell like the fluorite's, and its fourfold axis is that of its largest shift, which is usually a. d33f is along c, with the plane across it clamped. A mean is a third of the trace. The effective polar frequency is that at which one vibration with all the Born charges' strength would give the ions' part of the permittivity. The shifts are means along axis 3, for a field or a strain along it, and linearity is tested only there. Coordinations are Hoppe's effective ones.", "known_errors": ["Mean errors of r²SCAN+rVV10 against measurements at room temperature, with marks that were set beforehand: monoclinic and polar fluorites' static permittivity, 17% on 4 values (mark 25%); bulk yttria-stabilised zirconia's static permittivity, 21% on 4 values (mark 20%) and 44% on 1 change with doping, which misses; doped tetragonal and cubic films' static permittivity, 41% on 6 values (mark 25%), which misses; yttria-stabilised zirconia's optical permittivity, 9% on 1 value (mark 10%).", "For HfO2 and its alloys alone, the sizes were off by these amounts: static permittivity −31 to +145% (8 values).", "For ZrO2 and its alloys alone, the sizes were off by these amounts: static permittivity −11 to +27% (6 values); optical permittivity +9% (1 value).", "Laboratories differ by up to about half on these permittivities. Stiffnesses, piezoelectric constants, strained films and uncompensated vacancies weren't checked against measurements.", "Against denser k-meshes, in one or two doped cells, the semilocal permittivities, stiffnesses and e33 moved by 0.2% at most, and the shears' e by under 2%, but the one k-point splits tetragonal HfO2's two equal principal values by up to 6%.", "In 16 polar cells VASP, along our DFT code's patterns of shifts, differed on average by 2.9% in the ions' part of ε33, 3.7% in e33 and 0.6% in C33.", "In 3 doped hafnias, the standard deviation between two or three quasi-random arrangements was 0 to 2% in the monoclinic phase's mean static permittivity, 1 to 5% in the polar one's, 18 to 39% in the tetragonal one's and 7 to 43% in e33.", "In 5 doped zirconias, the standard deviation between two or three quasi-random arrangements was 0 to 1% in the monoclinic phase's mean static permittivity, 1 to 10% in the polar one's, 2 to 7% in the tetragonal one's and 3 to 32% in e33."], "doubts": ["Some of these results are doubtful; see the notes after them."], "phases": {"polar orthorhombic (Pca2₁)": {"not_found": "It relaxed to a structure nearer to the tetragonal phase. It ended 0.27 Å rms from the pure tetragonal phase, with 0 atoms over 0.7 Å from its sites, and 12% of the way to the polar phase."}, "tetragonal (P4₂/nmc)": {"mean_static_permittivity": {"r²SCAN+rVV10": 35.7, "r²SCAN": 39.0, "PBEsol": 37.4, "LDA": 35.2, "HSE06": 34.5}, "static_permittivity's_principal_values": {"r²SCAN+rVV10": [18.8, 41.2, 47.2], "r²SCAN": [19.0, 42.1, 55.7], "PBEsol": [20.0, 43.0, 49.2], "LDA": [19.8, 40.5, 45.2], "HSE06": [18.6, 33.4, 51.3]}, "mean_optical_permittivity": {"r²SCAN+rVV10": 4.97, "r²SCAN": 4.94, "PBEsol": 5.43, "LDA": 5.42, "HSE06": 4.6}, "Hill_bulk_and_shear_moduli_GPa": {"r²SCAN+rVV10": [190, 53]}, "gap_eV": {"r²SCAN+rVV10": 4.19, "r²SCAN": 4.23, "PBEsol": 3.57, "LDA": 3.54, "HSE06": 5.48}, "lattice_constants_A": {"r²SCAN+rVV10": [5.238, 5.036, 5.056], "r²SCAN": [5.264, 5.048, 5.065], "PBEsol": [5.218, 5.03, 5.049], "LDA": [5.155, 4.992, 5.015], "HSE06": [5.255, 5.043, 5.046]}, "share_of_Hf_and_Zr_with_eight_bonds_of_those_that_vacancies_allow": {"r²SCAN+rVV10": 0.68, "r²SCAN": 0.61, "PBEsol": 0.68, "LDA": 0.79, "HSE06": 0.5}, "what_explains_them_in_r²SCAN+rVV10": {"volume_per_cation_site_A3": 33.35, "density_g_per_cm3": 6.02, "by_element": {"Ge": {"coordination": 4.8, "bond_A": 1.85, "bader_charge_e": 2.52, "mean_born_charge_e": 4.2, "shift_against_O_pm_per_MV_per_cm": 1.06}, "Zr": {"coordination": 6.4, "bond_A": 2.135, "bader_charge_e": 2.7, "mean_born_charge_e": 5.38, "shift_against_O_pm_per_MV_per_cm": 1.58}, "O": {"coordination": 2.9, "bond_A": 2.078, "bader_charge_e": -1.34, "mean_born_charge_e": -2.62}}, "largest_shear_stress_that_the_held_shape_leaves_GPa": 1.2, "anions'_mean_tetragonal_shift_along_a_b_c_A": [0.34, 0.02, 0.06], "effective_polar_frequency_per_cm": 243, "ions'_part_of_the_permittivity_33": {"linear": 36.3, "between fields of ±1 MV/cm": 36.7}}}, "monoclinic (P2₁/c)": {"mean_static_permittivity": {"r²SCAN+rVV10": 20.6, "r²SCAN": 20.6, "PBEsol": 20.6, "LDA": 19.9, "HSE06": 20.0}, "static_permittivity's_principal_values": {"r²SCAN+rVV10": [16.6, 21.4, 23.7], "r²SCAN": [16.7, 21.5, 23.6], "PBEsol": [17.7, 21.0, 23.3], "LDA": [16.6, 20.6, 22.6], "HSE06": [16.3, 20.7, 22.9]}, "mean_optical_permittivity": {"r²SCAN+rVV10": 4.78, "r²SCAN": 4.76, "PBEsol": 5.21, "LDA": 5.2, "HSE06": 4.43}, "Hill_bulk_and_shear_moduli_GPa": {"r²SCAN+rVV10": [178, 76]}, "gap_eV": {"r²SCAN+rVV10": 4.03, "r²SCAN": 4.01, "PBEsol": 3.28, "LDA": 3.34, "HSE06": 5.18}, "lattice_constants_A": {"r²SCAN+rVV10": [5.354, 5.102, 5.107], "r²SCAN": [5.373, 5.116, 5.123], "PBEsol": [5.342, 5.096, 5.126], "LDA": [5.288, 5.059, 5.078], "HSE06": [5.358, 5.107, 5.112]}, "what_explains_them_in_r²SCAN+rVV10": {"angles_deg": [90.0, 90.0, 96.8], "volume_per_cation_site_A3": 34.63, "density_g_per_cm3": 5.798, "by_element": {"Ge": {"coordination": 4.7, "bond_A": 1.847, "bader_charge_e": 2.52, "mean_born_charge_e": 4.17, "shift_against_O_pm_per_MV_per_cm": 0.61}, "Zr": {"coordination": 6.4, "bond_A": 2.127, "bader_charge_e": 2.69, "mean_born_charge_e": 5.28, "shift_against_O_pm_per_MV_per_cm": 0.68}, "O": {"coordination": 2.9, "bond_A": 2.075, "bader_charge_e": -1.33, "mean_born_charge_e": -2.57}}, "largest_shear_stress_that_the_held_shape_leaves_GPa": 0.7, "effective_polar_frequency_per_cm": 332, "ions'_part_of_the_permittivity_33": {"linear": 16.6, "between fields of ±1 MV/cm": 16.6}}}}, "changes": {"from": "ZrO2, stress-free", "the tetragonal phase's mean static permittivity": {"r²SCAN+rVV10": -13.0, "r²SCAN": -17.8, "PBEsol": -14.1, "LDA": -5.0, "HSE06": -17.8, "methods_agree_on_the_sign": "yes"}, "the monoclinic phase's mean static permittivity": {"r²SCAN+rVV10": 0.8, "r²SCAN": 0.5, "PBEsol": 0.0, "LDA": 0.4, "HSE06": 0.8, "methods_agree_on_the_sign": "too close to tell"}}, "r²SCAN+rVV10_structure_of_the_tetragonal_phase": {"cell_A": [[10.476, 0.0, 0.0], [0.0, 10.073, 0.0], [0.0, 0.0, 10.113]], "fractional_positions": {"Ge": "0.0116 0.0000 0.0017; 0.2463 0.5102 0.2525; 0.5267 0.5012 0.5110; 0.4716 0.7402 0.7454", "Zr": "0.0084 0.0153 0.4895; 0.9858 0.2365 0.2285; 0.9958 0.2470 0.7478; 0.0007 0.4916 0.0028; 0.9962 0.4991 0.4907; 0.9876 0.7562 0.2513; 0.0092 0.7554 0.7549; 0.2570 0.0179 0.2521; 0.2474 0.0032 0.7463; 0.2579 0.2610 0.0179; 0.2530 0.2698 0.4998; 0.2380 0.4950 0.7541; 0.2516 0.7473 0.9990; 0.2361 0.7562 0.4892; 0.4940 0.9978 0.0074; 0.5035 0.9766 0.5227; 0.5039 0.2605 0.2689; 0.4873 0.2504 0.7544; 0.5117 0.5174 0.9869; 0.4900 0.7401 0.2587; 0.7308 0.9891 0.2638; 0.7527 0.9988 0.7675; 0.7295 0.2469 0.9993; 0.7429 0.2327 0.5072; 0.7502 0.4943 0.2450; 0.7605 0.5041 0.7455; 0.7574 0.7543 0.0019; 0.7634 0.7502 0.5163", "O": "0.1441 0.1153 0.1179; 0.1025 0.1518 0.3724; 0.1494 0.1334 0.6240; 0.0795 0.0952 0.8683; 0.0983 0.3610 0.1186; 0.1703 0.4171 0.3791; 0.0958 0.3799 0.6188; 0.1471 0.3555 0.8718; 0.1562 0.6142 0.1425; 0.0788 0.6565 0.3986; 0.1595 0.6352 0.6365; 0.1047 0.6169 0.8872; 0.0805 0.8644 0.0956; 0.1418 0.8921 0.3571; 0.0992 0.8808 0.6103; 0.1675 0.8528 0.8510; 0.3997 0.1435 0.1278; 0.3488 0.1473 0.3721; 0.3987 0.1093 0.6315; 0.3357 0.1216 0.8823; 0.3409 0.3927 0.1651; 0.4248 0.3829 0.4213; 0.3369 0.3537 0.6601; 0.3983 0.3725 0.9033; 0.4084 0.6483 0.0970; 0.3251 0.6375 0.3431; 0.4229 0.6119 0.6066; 0.3540 0.6292 0.8511; 0.3341 0.8926 0.1160; 0.3906 0.8785 0.3812; 0.3508 0.8541 0.6345; 0.4190 0.8642 0.8731; 0.6485 0.1291 0.1400; 0.5932 0.1087 0.3889; 0.6456 0.1050 0.6337; 0.5847 0.1380 0.8885; 0.5919 0.3792 0.1198; 0.6706 0.3483 0.3590; 0.5899 0.3610 0.6142; 0.6491 0.3894 0.8702; 0.6530 0.6246 0.1122; 0.5766 0.5864 0.3566; 0.6691 0.5889 0.5861; 0.5966 0.6446 0.8433; 0.5802 0.8846 0.1528; 0.6403 0.8560 0.3970; 0.5936 0.8433 0.6541; 0.6652 0.9065 0.9173; 0.9010 0.1003 0.0971; 0.8492 0.1290 0.3596; 0.8966 0.1215 0.6134; 0.8323 0.1595 0.8506; 0.8473 0.3630 0.1118; 0.9163 0.3865 0.3489; 0.8464 0.3713 0.6117; 0.9071 0.3974 0.8548; 0.9035 0.6156 0.1245; 0.8370 0.6300 0.3691; 0.9088 0.6245 0.6261; 0.8528 0.6432 0.8676; 0.8301 0.8530 0.1579; 0.8931 0.8788 0.3956; 0.8503 0.8647 0.6563; 0.9135 0.8932 0.8975"}}, "notes_on_the_results": {"doubts": ["In every method the tetragonal cell has distorted with the cell's own period, and only 50 to 79% of the Hf and Zr that could have eight bonds keep them. That can halve its permittivity.", "In r²SCAN+rVV10, r²SCAN, LDA and HSE06 the monoclinic cell lies 29 to 37% of the way from the pure phase to the tetragonal phase, so its permittivity can be far from an undistorted one's."]}, "run_times": ["one phase's search with PET-MAD, and its r²SCAN+rVV10 relaxations in our DFT code, 3 runs (96 atoms): 393 to 583 s each on 4 vCPUs (AMD EPYC).", "one phase's search with PET-MAD, and its r²SCAN+rVV10 relaxations in our DFT code, 3 runs (96 atoms): 311 to 517 s each on 8 vCPUs (AMD EPYC).", "r²SCAN+rVV10 relaxations and responses to fields and strains, for 2 phases, in our DFT code (96 atoms): 2,331 s on 8 vCPUs (AMD EPYC).", "the phases relaxed again in r²SCAN, in our DFT code, with steps from PET-MAD (96 atoms): 151 s on 4 vCPUs (AMD EPYC).", "r²SCAN relaxations and responses to fields and strains, for 2 phases, in our DFT code (96 atoms): 1,016 s on 8 vCPUs (AMD EPYC).", "the phases relaxed again in PBEsol, in our DFT code, with steps from PET-MAD (96 atoms): 140 s on 4 vCPUs (AMD EPYC).", "PBEsol relaxations and responses to fields and strains, for 2 phases, in our DFT code (96 atoms): 621 s on 8 vCPUs (AMD EPYC).", "the phases relaxed again in LDA, in our DFT code, with steps from PET-MAD (96 atoms): 124 s on 4 vCPUs (AMD EPYC).", "LDA relaxations and responses to fields and strains, for 2 phases, in our DFT code (96 atoms): 675 s on 8 vCPUs (AMD EPYC).", "HSE06 relaxations and responses to fields and strains, for 2 phases, in our DFT code (96 atoms): 179 s on one H100."]}